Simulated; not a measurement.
{"formula": "AgAuTe4", "space_group": "P2/c", "property": "the optical frequencies, with the atoms that move in each", "method": {"name": "lattice dynamics at Γ, starting from the crystal as relaxed in HSE06+D3", "program": "our DFT code", "as_run": ["Our DFT code calculated the vibrations at Γ by perturbation theory in HSE06+D3, for the relaxed crystal. The force constants come from a coarser k-mesh than usual, on which soft polar vibrations come out too soft."], "in_general": "The harmonic frequencies at the zone centre of the primitive cell are calculated in the ground state's own method and magnetic order, for a metal or an insulator. They leave out the longitudinal shift, anharmonicity and the rest of the zone, so they can't show that a crystal is stable. Against 15 or more crystals' measurements, r²SCAN's and HSE06's highest frequency was typically 2 or 3% off, more if soft. Our DFT code gives the force constants, or VASP the forces on displaced atoms, from which our own scripts take them. The scripts impose the crystal's symmetry and the acoustic sum rule, and find the modes."}, "caution": "Some of these results are doubtful; see the notes after them.", "structure": {"cell": {"a": 8.821, "b": 4.381, "c": 9.992, "beta": 124.18}, "sites": [["Ag", "2e", 0, 0.0348, 0.25], ["Au", "2b", 0.5, 0.5, 0], ["Te", "4g", 0.2027, 0.4793, 0.2012], ["Te", "4g", 0.3089, 0.0917, 0.0478]], "relaxed_in": "HSE06+D3", "starting_structure": "a measured one from the Crystallography Open Database"}, "values": {"lowest_optical_vibration_at_Γ_in_cm⁻¹": null, "highest_vibration_at_Γ_without_the_longitudinal_shift_in_cm⁻¹": null}, "notes_on_the_results": {"notes": ["Our DFT code calculated the vibrations at Γ by perturbation theory in HSE06+D3, for the relaxed crystal. The force constants come from a coarser k-mesh than usual, on which soft polar vibrations come out too soft.", "This tool's values are printed only as calculated, and are too unsure to count as results. It has a soft vibration that may be polar, which may need a finer k-mesh than is used for a cell of this size.", "Optical vibrations at Γ in cm⁻¹, each with the element that has the largest share of its kinetic energy: 48 (78% Te), 50 (49% Te), 51 (55% Te), 53 (62% Ag), 56 (67% Ag), 61 (42% Au), 63 (79% Te), 64 (49% Ag), 66 (90% Te), 68 (67% Te), 72 (43% Au), 79 (36% Te), 79 (59% Te), 106 (74% Te), 107 (83% Te), 111 (94% Te), 114 (70% Te), 117 (75% Te), 124 (94% Te), 127 (95% Te), 133 (98% Te), 142 (99% Te), 144 (98% Te), 155 (58% Te), 160 (90% Te), 166 (96% Te), 168 (70% Te), 169 (54% Te), 172 (100% Te), 175 (55% Te), 180 (55% Te), 188 (53% Au), 188 (53% Au).", "Each element's frequency in cm⁻¹, if one of its atoms moved in every primitive cell, all in step, with the other atoms held, as a root mean square over sites and directions: Ag 99, Au 118 and Te 122. The root mean square of all the frequencies at Γ, with the three acoustic ones as zero, is 118 cm⁻¹."]}, "run_times": {"this_calculation": ["Our DFT code, HSE06+D3 DFPT Γ-point phonons with their ground state (12 atoms, 12 k-points): 16 min on 16 vCPUs (AMD EPYC)."]}}